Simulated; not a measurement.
{"formula": "Mg3Si6P8", "space_group": "P4_332", "property": "point defect", "of": {"defect": "Se on P's site", "site": ["P", "24e", 0.1117, 0.1374, 0.3757]}, "method": {"name": "HSE06 supercell at one k-point, with the atoms held where r²SCAN left them after a search in PBEsol, and corrected for its size", "program": "VASP 6.6.1, with our DFT code for the band gap and the permittivities, and pydefect 0.10.1 for the correction"}, "notes": ["Only the nearest neighbours are listed, so longer bonds may be left out.", "The remaining notes are on the crystal's structure and ground state.", "The gap in r²SCAN is typically 20 to 30% too narrow, by our tests."], "caution": "Some of these results are doubtful; see the notes after them.", "values": {"host_band_gap_eV": 2.69, "stable_charges": [1, -1], "transition_levels": [{"charges": "+1/-1", "above_valence_band_eV": 2.08, "below_conduction_band_eV": 0.61}]}, "structure": {"cell": {"a": 11.287}, "sites": [["Mg", "4a", 0.125, 0.125, 0.125], ["Mg", "8c", 0.4888, 0.4888, 0.4888], ["Si", "24e", 0.049, 0.3198, 0.4205], ["P", "8c", 0.3537, 0.3537, 0.3537], ["P", "24e", 0.1117, 0.1374, 0.3757]], "relaxed_in": "r²SCAN", "starting_structure": "a calculated one from the Open Quantum Materials Database"}, "ground_state": {"method": "r²SCAN", "program": "our DFT code", "energy_above_hull_meV_per_atom": 8, "magnetic_order": "none"}, "notes_on_the_results": {"notes": ["Charges from +1 to −1 were calculated, in a supercell of 68 atoms whose images lie 11.3 Å apart. There, at one mean-value k-point, away from Γ, VASP relaxed 13 defect structures with PBEsol, and then, with r²SCAN, the best at each charge that the defect held. A relaxation stops, often at its first step in the second functional, once it is predicted to gain under 4 meV more in the first or 8 meV in the second, and that gain is counted. One that runs out of steps may have up to 50 meV left. The size correction (after Kumagai and Oba) uses a static permittivity of 10.9. Of two sites it is on the one that is lowest at a charge of +1, by 0.54 eV in PBEsol. Its other charges were started only there, and on another site its levels may differ.", "VASP then ran HSE06 on three of the defect's structures and on the perfect cell, with the atoms held. Those are the states that were stable in r²SCAN or might become so, and the hybrid hasn't tested any other charge. The valence-band top is the perfect cell's highest level, moved by r²SCAN's step from its k-point to the true top, and the gap of 2.7 eV is HSE06's by our DFT code.", "As the Fermi level rises through the gap, the defect's charge goes from +1 to −1. (+1/−1) lies 2.08 eV above the valence-band top and 0.61 eV below the conduction-band bottom. It takes more than one electron at once (negative U), and there the charge 0 lies 0.23 eV higher.", "Counting from the valence-band top, the study from r²SCAN's energies, in the same gap, has (+1/−1) at 2.09 eV.", "At a charge of +1, it has 2 Si at 2.36 Å and 1 Mg at 2.63 Å, where P had 2 Si at 2.23 Å and 1 Mg at 2.51 Å. At a charge of −1, it has 1 Si at 2.28 Å and 2 Mg at 2.54 to 2.68 Å, where P had 2 Si at 2.23 Å and 2 Mg at 2.51 to 2.84 Å (of which 1 Si is now 3.29 Å away), and lies 1.1 Å off the site.", "HSE06 often makes so wide a gap too narrow, by a few tenths of an eV or, in the widest, by over 2 eV, so levels may lie further from one edge or both than is given, and one just inside the true gap may be missed."], "on_the_method": {"known_error": "Twenty donors' levels were 0.13 eV from measured ones on average, but the eight deeper than 0.1 eV were 0.3 off and the worst 1.2."}}, "run_times": {"this_property": ["Our DFT code, r²SCAN single point (68 atoms, 2×2×2 k-mesh): 41 s on 4 vCPUs (Intel Xeon).", "Our DFT code, HSE06 single point with band energies (68 atoms, 4 k-points, bands at 3 k-points): 6.2 min on 32 vCPUs (Intel Xeon).", "Our DFT code, r²SCAN single point with band energies (68 atoms, 3×3×3 k-mesh, bands at 4 k-points): 40 s on 16 vCPUs (Intel Xeon).", "Our DFT code, r²SCAN DFPT Γ-point phonons, permittivity and Born charges with their ground state (68 atoms, 3×3×3 k-mesh, further k-points of its own for the field's response): 6.9 min on 16 vCPUs (Intel Xeon).", "pydefect, finite-size charge corrections, 14 runs: 2 to 4 s each on 4 vCPUs, summing to 34 s.", "Its runs, timed or not, include those on the perfect crystal, and the semilocal search for the defect's structures."]}}